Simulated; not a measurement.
{"formula": "K2Na2CeO4", "space_group": "C2/m", "property": "effective masses", "method": {"name": "r²SCAN without spin–orbit coupling or phonons, as the bare bands' conductivity masses, averaged over each edge's carriers at 300 K", "program": "The DFT code and BoltzTraP2 26.3.1"}, "notes": ["A carrier's mass is the harmonic mean over directions.", "The distance to the next band is the least at one k-point, among the states within 0.1 eV of the edge.", "A density-of-states mass gives the effective density of states at 300 K, and can lie under the conductivity mass where a band isn't parabolic.", "Values are capped at 50 mₑ. A heavier mass is only rough, and the interpolation's noise can make it far too light.", "Coordinates of k are in the reciprocal axes of the conventional cell.", "The remaining notes are on the crystal's structure and ground state.", "The gap in r²SCAN is typically 20 to 30% too narrow, by our tests."], "caution": "Some of these results are doubtful; see the notes after them.", "structure": {"cell": {"a": 12.542, "b": 3.656, "c": 8.759, "beta": 127.1}, "sites": [["K", "4i", 0.1822, 0, 0.7928], ["Na", "4i", 0.3536, 0, 0.6153], ["Ce", "2a", 0, 0, 0], ["O", "4i", 0.198, 0, 0.2833], ["O", "4i", 0.4375, 0, 0.0997]], "relaxed_in": "r²SCAN", "starting_structure": "a calculated one from the Alexandria database"}, "values": {"electron_mass_mₑ": 35, "electron_masses_by_direction_mₑ": {"along b": 12, "along c": "over 50", "normal to the bc plane": "over 50"}, "electron_density_of_states_mass_mₑ": 20, "effective_density_of_conduction_states_at_300_K_per_cm3": 2.3e+21, "conduction_bottom_at": "zone-boundary point k = (0, 0, 0.5)", "distance_to_the_next_conduction_band_eV": 0.12, "hole_mass_mₑ": 9.7, "hole_masses_by_direction_mₑ": {"at 9° from the normal to the ab plane": 3.6, "along b": 35, "at 9° from a": "over 50"}, "hole_density_of_states_mass_mₑ": 19, "effective_density_of_valence_states_at_300_K_per_cm3": 2.1e+21, "valence_top_at": "near k = (0, 0.22, 0)", "distance_to_the_next_valence_band_eV": 0.08}, "ground_state": {"method": "r²SCAN", "program": "dft", "energy_above_hull_meV_per_atom": 8, "magnetic_order": "none"}, "notes_on_the_results": {"notes": ["Electrons, whose edge lies at the zone-boundary point k = (0, 0, 0.5): 12.5 mₑ along b, 190 along c and 1500 normal to the bc plane, with a harmonic mean of 34.8. Their density-of-states mass, with all bands and valleys, is 20.4 mₑ. At the edge's own wavevector, the next band lies 0.20 eV higher. Among the states within 0.1 eV of the edge, that vertical distance falls to about 0.12 eV.", "Holes, whose edge lies at a point near k = (0, 0.22, 0): 3.65 mₑ at 9° from the normal to the ab plane, 35.1 along b and 130 at 9° from a, with a harmonic mean of 9.67. Their density-of-states mass, with all bands and valleys, is 19.0 mₑ. At the edge's own wavevector, the next band lies 0.33 eV lower. Among the states within 0.1 eV of the edge, that vertical distance falls to about 0.08 eV.", "HSE06 puts the conduction bottom at Γ, so the electrons' masses may differ from these.", "The conduction band may be cerium's 4f, which r²SCAN misplaces."], "on_the_method": {"known_error": "We have no test on bands as narrow as its electrons' and holes', whose masses depend strongly on the functional, and whose real carriers often hop as small polarons."}}, "run_times": {"this_property": ["r²SCAN single point with band energies, 2 runs (9 atoms, 60 k-points): 8 s (bands at 1 k-point) and 16 s (bands at 104 k-points) on 4 vCPUs (AMD EPYC).", "r²SCAN single point with band energies, 3 runs (9 atoms, 60 k-points): from 8 s (bands at 300 k-points) to 11 s (bands at 320 k-points) on 16 vCPUs (AMD EPYC), summing to 28 s.", "BoltzTraP2, band interpolation and Boltzmann transport (9 atoms, 10 bands, 364 irreducible k-points): 6 s on 4 vCPUs (Intel Xeon).", "Together these used 9.5 vCPU-minutes."]}}